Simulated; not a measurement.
{"material": "AgF", "space_group": "Fm-3m (225)", "method": "Plane-wave PAW DFT in our DFT code, on a perfect, fully ordered crystal, which may really be disordered, or stable only at another pressure or temperature. The main method, r²SCAN, relaxed it at 0 K within its space group, and searched its primitive cell for a lower electronic or magnetic state. Its Fermi surface is in r²SCAN, PBEsol, LAK (the meta-GGA of Lebeda, Aschebrock and Kümmel), HSE06 and r²SCAN with spin–orbit coupling, all from that structure and any moments, with no further search. Spin–orbit coupling is left out unless it's named. The interpolated bands were cut into sheets at a row of energies, for a thermal mean at 295 K, and Chambers's formula was summed over the electrons' semiclassical orbits on them, without magnetic breakdown. Except in any section on phonons, the scattering isn't calculated. Every state is assumed to have either the same mean free path λ or the same relaxation time, whose size then cancels from the weak-field Hall coefficient. The Hall tensors for assumed scattering in r²SCAN, PBEsol and r²SCAN with spin–orbit coupling, at 295 K, and any bands' parts of them, come instead from further runs, in which our own code summed the weak-field limit of Chambers's formula over the sheets' triangles, with no orbits. Those sheets were cut at the usual accuracy.", "definitions": "The Hall tensor R is that of E = (R B) × J, and is negative for electrons. Its mean is a third of its trace. The Hall density is 1/|eR|, from that mean, and counts the carriers only for a single round pocket. ρλ is the resistivity times an equal path, and its mean is that of the mean conductivity. The Hall mobility is the size of the mean R over the mean resistivity, so in an anisotropic metal it mixes directions. It's left out where the anisotropy is extreme, or puts it above the mobility for every choice of axes. The ballistic conductance is per area of the named plane. x lies along a, y in the plane of a and b, and z at right angles to both.", "tests": "Our tests, as shares of a Hall tensor's largest component (or of 0.5e-10 m³/C, if that is more), for assumed scattering: in the main method, finer meshes and sheets moved about 4,000 metals' tensors at 0 K by a median 0.3%, about one in 100 by over 10%, and the worst by 56%. Our own sum over the triangles stands in for the orbits where the usual sheets failed, where ρλ differs over tenfold between directions, or where the tensors at 0 and 295 K lie very far apart. In PBEsol, VASP with BoltzTraP2 repeated 131 cells of up to 8 atoms within a median 2.5% for equal paths and 5% for equal times, though a tenth were over about 20% off, and the worst 73%. The finer settings moved the mean transverse magnetoresistance at 100 T nm by a median 0.3% of itself and up to 20%, where it's over 0.001%. HSE06's k-mesh is twice as coarse as the others', and neither it nor the phonons' meshes were tested.", "lab_check": "Our Hall coefficients missed their lab check, which was fixed beforehand for equal paths. In 15 nonmagnetic compounds at room temperature, two of them silicides and none an aluminide, the main method's differed from the measured ones by a median 59%, with one sign wrong, and 5 of 14 elements' signs were wrong too. For equal times the compounds' differed by 57%, with no sign wrong. With the phonons' own scattering they differed by 39%, with no sign wrong, in the 14 that gave a value. Most of the measurements are of films or were read off figures, and three doubtful ones were left out. Other studies of three of our worst misses, which we looked for only afterwards, differ from those used by up to tenfold and lie nearer to ours, so these figures may overstate our errors up to twofold.", "doubts": ["Some of these results are doubtful; see the notes after them."], "with_the_phonons'_scattering": {"method": "The linearised Boltzmann equation was solved at 295 K, at each functional's own 0 K lattice and without spin–orbit coupling, with harmonic phonons and their couplings from density-functional perturbation theory. It leaves out thermal expansion, anharmonicity, defects and all other scattering. The mean free path is ρλ over the resistivity, averaged over three axes.", "no_result": {"r²SCAN": "Its harmonic phonons have imaginary modes, of up to 2.6i meV, beside which the scattering has no converged value.", "PBEsol": "Its harmonic phonons have imaginary modes, of up to 5.4i meV, beside which the scattering has no converged value."}}, "Hall_coefficient_at_295_K_for_assumed_scattering_1e-10_m3_C": {"r²SCAN": {"equal_mean_free_paths": -147.0, "equal_relaxation_times": -727.0}, "PBEsol": {"equal_mean_free_paths": 23.6, "equal_relaxation_times": -55.9}, "r²SCAN with spin–orbit coupling": {"equal_mean_free_paths": -71.2, "equal_relaxation_times": -530.0}}, "no_result": {"LAK": "It has a gap, or at least no Fermi surface that could be resolved at 0 K.", "HSE06": "It has a gap, or at least no Fermi surface that could be resolved at 0 K."}, "its_mean_for_equal_paths": {"sign": "The methods disagree on its sign.", "range_across_methods_1e-10_m3_C": 171.0, "as_percent_of_their_mean_size": 210.0, "equal_times_give_the_opposite_sign_in": ["PBEsol"]}, "from_that_mean": {"r²SCAN": {"sign": "as of electrons", "Hall_density_1e22_per_cm3": 0.0423, "Hall_density_per_atom": 0.0063, "Hall_mobility_for_each_nm_of_path_cm2_V_s": 2.86}, "r²SCAN with spin–orbit coupling": {"sign": "as of electrons", "Hall_density_1e22_per_cm3": 0.0877, "Hall_density_per_atom": 0.0131, "Hall_mobility_for_each_nm_of_path_cm2_V_s": 1.81}}, "by_band_in_r²SCAN_for_equal_paths": {"about": "The bands near the Fermi level, upwards in energy, but for those with next to no part. Two that a screw axis sticks together on a face of the zone count as one.", "bands": [{"percent_of_the_conductivity": 2.5, "part_of_the_mean_Hall_coefficient_1e-10_m3_C": 22.2}, {"percent_of_the_conductivity": 42.5, "part_of_the_mean_Hall_coefficient_1e-10_m3_C": 201.0}, {"percent_of_the_conductivity": 55.0, "part_of_the_mean_Hall_coefficient_1e-10_m3_C": -371.0}]}, "magnetoresistance": {"about": "The rise of the resistivity in a field, in % and to no finer than 0.001, for equal paths. It depends only on the field times the path. A mean is over fields and currents along x, y and z. These values have no lab check.", "transverse_mean": {"r²SCAN": {"100 T nm": 2.2, "1000 T nm": 81.0}, "PBEsol": {"100 T nm": 1.9, "1000 T nm": 54.0}, "r²SCAN with spin–orbit coupling": {"100 T nm": 2.0, "1000 T nm": 74.0}}, "longitudinal_mean": {"r²SCAN": {"100 T nm": 0.12, "1000 T nm": 1.3}, "PBEsol": {"100 T nm": 0.18, "1000 T nm": 2.0}, "r²SCAN with spin–orbit coupling": {"100 T nm": 0.078, "1000 T nm": 1.2}}}, "Fermi_surface": {"r²SCAN": {"rho_lambda_1e-16_ohm_m2": 516.0, "mean_speed_1e5_m_s": 2.29, "ballistic_conductance_1e15_S_m2": {"(001)": 0.0137, "(110)": 0.0147, "(111)": 0.0148}}, "PBEsol": {"rho_lambda_1e-16_ohm_m2": 61.7, "mean_speed_1e5_m_s": 3.26, "ballistic_conductance_1e15_S_m2": {"(001)": 0.11, "(110)": 0.124, "(111)": 0.125}}, "r²SCAN with spin–orbit coupling": {"rho_lambda_1e-16_ohm_m2": 393.0, "mean_speed_1e5_m_s": 2.4, "ballistic_conductance_1e15_S_m2": {"(001)": 0.018, "(110)": 0.0193, "(111)": 0.0194}}}, "at_0_K": {"Hall_coefficient_1e-10_m3_C": {"r²SCAN": {"equal_mean_free_paths": 8970.0, "equal_relaxation_times": -9130.0}, "PBEsol": {"equal_mean_free_paths": 48.0, "equal_relaxation_times": -59.3}, "LAK": "It has a gap, or at least no Fermi surface that could be resolved at 0 K.", "HSE06": "It has a gap, or at least no Fermi surface that could be resolved at 0 K.", "r²SCAN with spin–orbit coupling": {"equal_mean_free_paths": 932.0, "equal_relaxation_times": -2200.0}}, "largest_change_of_a_component_with_finer_meshes_and_sheets_in_r²SCAN": {"equal_mean_free_paths": {"1e-10_m3_C": 67.0, "percent_of_the_largest_component": 0.7}, "equal_relaxation_times": {"1e-10_m3_C": 25.0, "percent_of_the_largest_component": 0.3}}}, "copper_calculated_likewise": {"Hall_coefficient_at_295_K_1e-10_m3_C": {"with_the_phonons'_scattering": {"r²SCAN": -0.399, "PBEsol": -0.389, "RPBE": -0.477}, "equal_mean_free_paths": {"r²SCAN": -0.357, "PBEsol": -0.358, "LAK": -0.35, "HSE06": -0.375}, "equal_relaxation_times": {"r²SCAN": -0.452, "PBEsol": -0.453, "LAK": -0.444, "HSE06": -0.472}}, "transverse_magnetoresistance_at_100_T_nm_percent": {"r²SCAN": 0.027, "PBEsol": 0.027, "LAK": 0.027, "HSE06": 0.028}}, "structure_in_r²SCAN": {"conventional_cell": {"lengths_A": [4.9199, 4.9199, 4.9199], "angles_deg": [90.0, 90.0, 90.0]}, "primitive_vectors_A": [[0.0, 2.46, 2.46], [2.46, 0.0, 2.46], [2.46, 2.46, 0.0]], "fractional_sites": [["Ag", 0.0, 0.0, 0.0], ["F", 0.5, 0.5, 0.5]]}, "notes_on_the_results": {"doubts": ["In r²SCAN and r²SCAN with spin–orbit coupling its Fermi surface is small, so a slight shift of its bands or slight doping could change these values greatly.", "It has a gap, or nearly one, in LAK and HSE06, so it may be no metal. A hybrid's coarse mesh can open a false gap.", "Its lattice has imaginary harmonic phonons at 295 K in r²SCAN and PBEsol, of up to 5.4i meV. Whether the real crystal keeps this structure wasn't calculated. In PBEsol the program warned that its phonons hadn't converged with their meshes.", "In r²SCAN its bands' parts of the mean Hall coefficient for equal paths nearly cancel, so unequal scattering could change even its sign."]}, "run_times": ["r²SCAN relaxation of the crystal, with a search for lower electronic states, in our DFT code (2 atoms): 17 s on 32 vCPUs (AMD EPYC).", "r²SCAN Fermi sheets at 295 K, with their orbits in a magnetic field, in our DFT code (2 atoms): 27 s on 16 vCPUs (AMD EPYC).", "r²SCAN Fermi sheets at 0 K, with their orbits in a magnetic field, in our DFT code, 2 runs (2 atoms): 11 to 24 s each on 16 vCPUs (Intel Xeon).", "PBEsol Fermi sheets at 295 K, with their orbits in a magnetic field, in our DFT code (2 atoms): 63 s on 16 vCPUs (Intel Xeon).", "PBEsol Fermi sheets at 0 K, with their orbits in a magnetic field, in our DFT code (2 atoms): 13 s on 16 vCPUs (Intel Xeon).", "LAK Fermi sheets at 295 K, with their orbits in a magnetic field, in our DFT code (2 atoms): 33 s on 16 vCPUs (AMD EPYC).", "LAK Fermi sheets at 0 K, with their orbits in a magnetic field, in our DFT code (2 atoms): 11 s on 16 vCPUs (Intel Xeon).", "HSE06 Fermi sheets at 295 K, with their orbits in a magnetic field, in our DFT code (2 atoms): 67 s on 16 vCPUs (AMD EPYC).", "HSE06 Fermi sheets at 0 K, with their orbits in a magnetic field, in our DFT code (2 atoms): 14 s on 16 vCPUs (AMD EPYC).", "r²SCAN with spin–orbit coupling Fermi sheets at 295 K, with their orbits in a magnetic field, in our DFT code (2 atoms): 33 s on 16 vCPUs (AMD EPYC).", "r²SCAN with spin–orbit coupling Fermi sheets at 0 K, with their orbits in a magnetic field, in our DFT code (2 atoms): 19 s on 16 vCPUs (Intel Xeon).", "r²SCAN phonons and their Hall coefficient, in our DFT code (2 atoms): 343 s on 32 vCPUs (AMD EPYC).", "PBEsol relaxation of the crystal, with a search for lower electronic states, in our DFT code (2 atoms): 16 s on 32 vCPUs (AMD EPYC 9755).", "PBEsol phonons and their Hall coefficient, in our DFT code (2 atoms): 267 s on 32 vCPUs (Intel Xeon).", "RPBE relaxation of the crystal, with a search for lower electronic states, in our DFT code (2 atoms): 15 s on 32 vCPUs (AMD EPYC).", "RPBE phonons and their Hall coefficient, in our DFT code (2 atoms): 366 s on 32 vCPUs (AMD EPYC).", "r²SCAN Fermi sheets at 295 K, for the sum over their triangles, in our DFT code (2 atoms): 59 s on 16 vCPUs (AMD EPYC).", "PBEsol Fermi sheets at 295 K, for the sum over their triangles, in our DFT code (2 atoms): 33 s on 16 vCPUs (AMD EPYC).", "r²SCAN with spin–orbit coupling Fermi sheets at 295 K, for the sum over their triangles, in our DFT code (2 atoms): 166 s on 16 vCPUs (Intel Xeon)."]}